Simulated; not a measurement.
{"formula": "CaCdGe", "space_group": "P-62m", "property": "optical response and colour of a metal", "method": {"name": "r²SCAN", "program": "dft", "known_error": "In our tests on 21 metals, its reflectance near 633 nm missed the measured one by 4 percentage points in the median, but by 19 to 28 in copper, TiN and AuAl₂, and in an earlier test by 38 in VN."}, "notes": ["The spectrum is that of independent particles, without local fields or spin–orbit coupling. The free electrons' damping isn't calculated, but taken as 0.1 eV. The transitions between bands are smeared by 0.1 eV, and their lifetimes, which would smooth peaks and dips, are left out.", "A reflectance is a flat surface's at normal incidence, and the colour is that of its mirror reflection in daylight. They and ε are means over polarisations. The film is free-standing and has that mean ε, and the sunlight is AM1.5G. The sphere is far smaller than the wavelength, and a value for a range is a mean over photon energy. The dip is the lowest clear local minimum from 390 to 750 nm, and its place is only rough."], "caution": "Some of these results are doubtful; see the notes after them.", "structure": {"cell": {"a": 7.305, "c": 4.472}, "sites": [["Ca", "3f", 0.4189, 0, 0], ["Cd", "3g", 0.7454, 0, 0.5], ["Ge", "1a", 0, 0, 0], ["Ge", "2d", "1/3", "2/3", 0.5]], "relaxed_in": "r²SCAN", "starting_structure": "a calculated one from the Materials Project"}, "values": {"unscreened_plasma_energy_of_free_electrons_eV": null, "polarisation_of_plasmon_and_onset": "none, as they are those of the mean ε", "lowest_plasmon_eV": null, "interband_onset_eV": null, "reflectance_percent": {"450 nm": 57, "550 nm": 60, "633 nm": 63, "650 nm": 63}, "permittivity_at_633_nm": {"ε1": 4.1, "ε2": 39}, "dip_in_reflectance": {"wavelength_nm": 400, "reflectance_percent": 53}, "interband_ε2": {"0.5 eV": 3.5, "0.75 eV": 3.9, "1 eV": 8.1, "1.25 eV": 10, "1.5 eV": 21, "2 eV": 36, "3 eV": 17, "5 eV": 4.5}, "colour_CIELAB": {"L*": 82, "a*": 1, "b*": 3, "C*": 3}, "sunlight_absorbed_by_an_opaque_piece_percent": 45, "daylight_through_a_10_nm_film_percent": 15, "width_of_hyperbolic_range_eV": 0.0, "absorption_of_a_small_sphere_in_water_um2_per_um3": {"400 to 700 nm": 12, "700 to 1350 nm": 1.4}, "mean_interband_ε2_from_800_to_2500_nm": 9.0}, "ground_state": {"method": "r²SCAN", "program": "dft", "energy_above_hull_meV_per_atom": 0, "magnetic_order": "none"}, "notes_on_the_results": {"notes": ["In this method it is a semimetal, whose few free carriers depend on how the Fermi level is smeared. Their plasma energy comes out about 1.0 eV (0.8 across c and 1.1 along c), which is too rough to count as a value, and the plasmon gets none either.", "Up to 8 eV, the mean ε₂ of the transitions between bands has a local peak of 46 at 1.8 eV. It is already over 1 at 0.3 eV, the lowest energy that is looked at, so no onset is given.", "At 633 nm, depending on the polarisation, it reflects 64% across c and 61% along c, a contrast of 3 points.", "The absorption of a small sphere of it in water has no strong, clear peak between 0.5 and 5 eV, but rises to 118 μm² per μm³ by 5 eV. The sphere's plasmon needs ε₁ near −3.5 and a small ε₂.", "From 2.97 eV to 3.53 eV, ε₁ is negative for one polarisation and positive for another, and that is the widest of several such stretches. But to count as hyperbolic it has to be larger in size than ε₂ in both, and no such range is 0.05 eV wide. Within that stretch it comes nearest at 3.24 eV, where ε is −7.4 + 16i across c and 4.3 + 12i along c."]}, "run_times": {"this_property": ["r²SCAN single point with independent-particle optics (9 atoms, 360 k-points, 74 empty bands): 43 min on 4 vCPUs (AMD EPYC)."]}}